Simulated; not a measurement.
{"formula": "NiSeO4·H2O", "space_group": "C2/c", "property": "electric field gradients and quadrupole couplings", "method": {"name": "r²SCAN+U (U = 2.4 eV on Ni)", "program": "our DFT code", "known_error": "In our tests on 74 crystals, none a known magnet or with a U, 83 quadrupole couplings lay typically 10% from the measured ones, but small ones can be far off, and in four salts with nearly degenerate d orbitals Fe's Mössbauer splittings were mostly 1.6 to 3 times too large."}, "notes": ["The gradients are for atoms at rest. Vzz is the tensor's principal value of largest size. A coupling is the size of eQVzz/h, for the isotope's tabulated quadrupole moment Q (Stone, IAEA, INDC(NDS)-0833, 2021). A site's number counts its element's sites in the structure's order.", "The gradient at Ni is less sure than the known error says. In our repeats of gradients over 0.3 × 10²¹ V/m² that passed our other checks, our DFT code's and VASP's sizes differed by over a quarter at 17 of 48 sites of Ni and 12 of 44 of Ir, against 4% of all others.", "The gradients are those of the magnetic state, whose order, uneven filling of the orbitals or slight distortion can give a site a gradient or an asymmetry that the structure's symmetry forbids. Where it makes a site's atoms differ, the largest is given. An NQR line leaves out the hyperfine field of that order, which would split it.", "Our tests had no ²H. Where water or a CH₃, NH₃ or NH₄ group turns, a measured coupling is an average, and can be far smaller.", "The remaining notes are on the crystal's structure and ground state.", "In our tests on oxides of divalent Mn or Ni, the gap in r²SCAN with a U was mostly too narrow, by up to 1.8 eV.", "r²SCAN+U can choose the wrong magnetic order, or give one to a crystal that really has none."], "caution": "Some of these results are doubtful; see the notes after them.", "values": {"sites": {"Ni": {"Vzz_1e21_V_per_m2": 3.24, "asymmetry": 0.19, "isotope": "61Ni", "quadrupole_coupling_size_MHz": 12.7, "highest_NQR_line_MHz": 6.38}, "H": {"Vzz_1e21_V_per_m2": 2.98, "asymmetry": 0.08, "isotope": "2H", "quadrupole_coupling_size_MHz": 0.206, "highest_NQR_line_MHz": 0.159}, "Se": {"Vzz_1e21_V_per_m2": -2.45, "asymmetry": 0.81}, "O1": {"Vzz_1e21_V_per_m2": 9.09, "asymmetry": 0.97, "Vzz_axis": "at 37° to the line to its nearest atom, an H", "isotope": "17O", "quadrupole_coupling_size_MHz": 5.62, "highest_NQR_line_MHz": 1.5}, "O2": {"Vzz_1e21_V_per_m2": 17.1, "asymmetry": 0.35, "Vzz_axis": "towards a neighbouring Se", "isotope": "17O", "quadrupole_coupling_size_MHz": 10.6, "highest_NQR_line_MHz": 3.1}, "O3": {"Vzz_1e21_V_per_m2": 17.8, "asymmetry": 0.19, "Vzz_axis": "towards a neighbouring Se", "isotope": "17O", "quadrupole_coupling_size_MHz": 11.0, "highest_NQR_line_MHz": 3.29}}}, "structure": {"cell": {"a": 6.925, "b": 8.039, "c": 7.558, "beta": 117.49}, "sites": [["Ni", "4a", 0, 0, 0], ["H", "8f", 0.1295, 0.1973, 0.2995], ["Se", "4e", 0, 0.6656, 0.25], ["O", "4e", 0, 0.1237, 0.25], ["O", "8f", 0.1229, 0.2165, 0.6523], ["O", "8f", 0.1851, 0.4489, 0.9256]], "relaxed_in": "r²SCAN+U (U = 2.4 eV on Ni)", "starting_structure": "a calculated one from the Materials Project"}, "ground_state": {"method": "r²SCAN+U", "program": "our DFT code", "energy_above_hull_meV_per_atom": 0, "magnetic_order": "antiferromagnetic"}, "notes_on_the_results": {"notes": ["By Löwdin's projections, O1's p orbital along the axis of Vzz holds 1.48 electrons, and the two across it 1.79 each on average; O2's p orbital along the axis of Vzz holds 1.39 electrons, and the two across it 1.81 each on average; O3's p orbital along the axis of Vzz holds 1.38 electrons, and the two across it 1.82 each on average. These counts move charge from anions to cations, so they compare only between sites with like neighbours, and to about 0.03 electron. In our tests such counts followed large changes of a gradient, but not always those of about 10%.", "Where the asymmetry is near 1, Vzz's sign and axis say little.", "The remaining notes are on the crystal's structure and ground state.", "Learned potentials relaxed some other structures of this formula and put them higher, and DFT didn't calculate them, so one may still be lower."]}, "run_times": {"this_property": ["Our DFT code, r²SCAN+U single point with electric field gradients (36 atoms, 120 k-points, spin-polarised): 50 s on 16 vCPUs (AMD EPYC).", "Our DFT code, r²SCAN+U single point (36 atoms, 120 k-points, spin-polarised): 60 s on 16 vCPUs (AMD EPYC).", "Together these used 29 vCPU-minutes."]}}